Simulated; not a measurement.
{"formula": "ZrVCo4", "space_group": "F-43m", "property": "optical response and colour of a metal", "method": {"name": "r²SCAN", "program": "dft", "known_error": "In our tests on 21 metals, its reflectance near 633 nm missed the measured one by 4 percentage points in the median, but by 19 to 28 in copper, TiN and AuAl₂, and in an earlier test by 38 in VN."}, "notes": ["The spectrum is that of independent particles, without local fields or spin–orbit coupling. The free electrons' damping isn't calculated, but taken as 0.1 eV. The transitions between bands are smeared by 0.1 eV, and their lifetimes, which would smooth peaks and dips, are left out.", "A reflectance is a flat surface's at normal incidence, and the colour is that of its mirror reflection in daylight. They and ε are means over polarisations. The film is free-standing and has that mean ε, and the sunlight is AM1.5G. The sphere is far smaller than the wavelength, and a value for a range is a mean over photon energy.", "These are the figures of the magnetic order that is given, and can change much with that order. The plasma energy and colour can be far off if the moments are false.", "The lowest plasmon is taken as the first energy at which ε₁ rises through zero with an ε₂ under 2, or under 5 if that zero is sharp. The strongest peak of energy loss can lie far higher. Over 8 eV ε₁ often grazes zero, so the plasmon can be many eV wide, and another zero could have counted. Its energy hasn't been tested against measurement.", "The remaining notes are on the crystal's structure and ground state.", "r²SCAN puts the magnetic metals Cr, Fe and Co too low in energy beside many of their compounds, so one that has been made can seem unstable, most of all where that element is among its competing phases.", "r²SCAN can give a metal moments that are too large, or that the real one lacks, and can choose the wrong order."], "structure": {"cell": {"a": 6.788}, "sites": [["Zr", "4a", 0, 0, 0], ["V", "4c", 0.25, 0.25, 0.25], ["Co", "16e", 0.6244, 0.6244, 0.6244]], "relaxed_in": "r²SCAN", "starting_structure": "a calculated one from the Alexandria database"}, "values": {"unscreened_plasma_energy_of_free_electrons_eV": 2.99, "lowest_plasmon_eV": 9.62, "interband_onset_eV": null, "reflectance_percent": {"450 nm": 60, "550 nm": 57, "633 nm": 61, "650 nm": 62}, "permittivity_at_633_nm": {"ε1": -4.5, "ε2": 25}, "interband_ε2": {"0.5 eV": 89, "0.75 eV": 75, "1 eV": 60, "1.25 eV": 52, "1.5 eV": 33, "2 eV": 24, "3 eV": 16, "5 eV": 8.8}, "plasmonic_quality_−ε1/ε2_at_633_nm": 0.18, "colour_CIELAB": {"L*": 81, "a*": 2, "b*": -1, "C*": 3}, "sunlight_absorbed_by_an_opaque_piece_percent": 36, "daylight_through_a_10_nm_film_percent": 18, "absorption_of_a_small_sphere_in_water_um2_per_um3": {"400 to 700 nm": 12, "700 to 1350 nm": 3.6}, "mean_interband_ε2_from_800_to_2500_nm": 61}, "ground_state": {"method": "r²SCAN", "program": "dft", "energy_above_hull_meV_per_atom": 89, "magnetic_order": "ferromagnetic"}, "notes_on_the_results": {"notes": ["The mean ε₁ first rises through zero at 0.28 eV, but with an ε₂ of 146 that is too damped to count as a plasmon. The lowest zero that is sharp, or has little loss, is the plasmon at 9.62 eV.", "The mean ε₂ of the transitions between bands is already over 1 at 0.3 eV, the lowest energy that is looked at, so no onset is given. A clear window, in which it stays under 1 just above the plasmon, is looked for only where the plasmon lies under 5 eV.", "The absorption of a small sphere of it in water has no strong, clear peak between 0.5 and 5 eV, but rises to 60 μm² per μm³ by 5 eV. The sphere's plasmon needs ε₁ near −3.5 and a small ε₂."]}, "run_times": {"this_property": ["r²SCAN single point with independent-particle optics (6 atoms, 11×11×11 k-mesh, 107 bands, k·p interpolation between the k-points, spin-polarised): 2.9 min on 4 vCPUs (Intel Xeon)."]}}